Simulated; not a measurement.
{"material": "CuAu(101) on VSi₂(11−21) (C40 structure)", "family": "metal films on silicides and a germanide", "design": {"metal": "CuAu(101)", "substrate": "VSi2(11-21)"}, "interface": "CuAu(101) on VSi₂(11−21) (C40 structure)", "metal_structure": "L1₀", "model": "A clean film on a clean face, at 0 K. It is strained to a common cell with at least six of its atoms to a layer, and never to a smaller one or a multiple of that, even where the two lattices match, so it usually meets the face at many different sites. The work of adhesion is the work to part them, or twice the metal's surface energy if that is less. The contact angle follows from it by the Young–Dupré equation.", "method": "r²SCAN+rVV10 with PAW at 450 eV, in the DFT code. The learned potential PET-MAD searched for the face's reconstruction and the film's placing, and DFT relaxed the lowest that it found, with the ceramic's lower half held and the film's outer layers rigid. There is no dipole correction. Each material's crystal and surface energy, and an insulator's band edges, were calculated once beforehand, and aren't among this design's timed runs.", "check_against_measurements": {"summary": "No measurement of wetting was found for these crystals, so the values are unchecked. On insulating oxides and halides, the same method's changes were 0.73 J/m² off, against 0.84 for predicting none.", "properties": {}}, "known_limit": "The work to part is the strained film's, while the metal's surface energy is the unstrained one. The contact angle, the cap on the work of adhesion and any interface energy therefore mix the two, and may be biased where the strain changes the film's area by over 5%, as it does in this cell. The size of that bias wasn't calculated.", "warnings": ["To fit the cell, the film is strained by over 7% in one direction, far more than a thick film would hold. The work to part is that strained film's, while the metal's surface energy, which sets the contact angle and caps the work of adhesion, is the unstrained one.", "The film is perfectly ordered, and none of its elements is let gather at a face. Its contact angle is only formal."], "work_of_adhesion_J_per_m2": 2.57, "work_to_part_J_per_m2": 2.57, "work_to_part_before_sides_relax_J_per_m2": 2.91, "work_to_part_by_PET_MAD_J_per_m2": 2.17, "given_back_as_sides_relax_J_per_m2": {"film": 0.26, "ceramic": 0.08}, "contact_angle_degrees": 34, "metal_surface_energy_J_per_m2": 1.41, "ceramic_surface_energy_mean_of_both_faces_J_per_m2": 2.32, "first_layer_above_highest_ceramic_atom_angstrom": 1.9, "first_layer_to_nearest_ceramic_atom": {"Au–Si": {"least_angstrom": 2.46, "mean_angstrom": 2.74, "film_atoms": 9, "film_atoms_near_the_least": 7, "near_means_within_angstrom": 0.35}, "Au–V": {"least_angstrom": 2.8, "mean_angstrom": 3.06, "film_atoms": 9, "film_atoms_near_the_least": 6, "near_means_within_angstrom": 0.35}, "Cu–Si": {"least_angstrom": 2.35, "mean_angstrom": 2.46, "film_atoms": 9, "film_atoms_near_the_least": 9, "near_means_within_angstrom": 0.35}, "Cu–V": {"least_angstrom": 2.58, "mean_angstrom": 2.81, "film_atoms": 9, "film_atoms_near_the_least": 6, "near_means_within_angstrom": 0.35}}, "in_the_top_angstrom_of_a_cell_of_the_bare_face": "6 Si and 3 V", "area_angstrom2": 105.1, "film_principal_strains": [-0.0135, -0.0824], "angle_as_laid_between_film_shortest_in_plane_bond_and_face_shortest_repeat_degrees": 0.0, "k_mesh": [3, 2, 1], "crystals": ["VSi₂ is indexed in P6422, with a = 4.522 Å, c = 6.320 Å, as DFT relaxed it. It started from the Crystallography Open Database's entry 1532198, which PET-MAD relaxed first.", "CuAu is indexed in P4/mmm, with a = 2.845 Å, c = 3.533 Å, as DFT relaxed it. It started from the Crystallography Open Database's entry 9004223, which PET-MAD relaxed first."], "structure_relaxed_by_PET_MAD": {"cell_angstrom": [[-3.947, 6.765, 0.0], [-11.596, -6.765, 0.0], [0.0, 0.0, 27.114]], "elements": ["Si", "Si", "V", "V", "Si", "Si", "Si", "Si", "Si", "Si", "V", "V", "Si", "Si", "V", "V", "Si", "Si", "Si", "Si", "V", "V", "Si", "Si", "V", "V", "Si", "Si", "Si", "Si", "Si", "Si", "V", "V", "Si", "Si", "Si", "Si", "V", "V", "Si", "Si", "V", "V", "Si", "Si", "Si", "Si", "Si", "Si", "V", "V", "Si", "Si", "Si", "Si", "V", "V", "Si", "Si", "Si", "Si", "Si", "Si", "V", "V", "Si", "Si", "V", "V", "Si", "Si", "Cu", "Cu", "Cu", "Cu", "Cu", "Cu", "Cu", "Cu", "Cu", "Au", "Au", "Au", "Au", "Au", "Au", "Au", "Au", "Au", "Cu", "Cu", "Cu", "Cu", "Cu", "Cu", "Cu", "Cu", "Cu", "Au", "Au", "Au", "Au", "Au", "Au", "Au", "Au", "Au", "Cu", "Cu", "Cu", "Cu", "Cu", "Cu", "Cu", "Cu", "Cu", "Au", "Au", "Au", "Au", "Au", "Au", "Au", "Au", "Au", "Cu", "Cu", "Cu", "Cu", "Cu", "Cu", "Cu", "Cu", "Cu", "Au", "Au", "Au", "Au", "Au", "Au", "Au", "Au", "Au"], "positions_angstrom": [[-12.929, -2.202, 5.5], [-5.158, -2.202, 5.5], [-11.576, -4.466, 5.677], [-7.751, 2.3, 5.677], [-6.424, 0.088, 5.608], [-14.196, 0.088, 5.608], [-5.365, 2.958, 5.838], [-9.19, -3.808, 5.838], [-3.981, 0.429, 5.809], [-11.753, 0.429, 5.809], [-10.551, -1.728, 5.96], [-6.726, 5.037, 5.96], [-2.337, 2.41, 6.171], [-10.108, 2.41, 6.171], [-3.665, 4.673, 6.332], [-7.49, -2.092, 6.332], [-1.036, 0.085, 6.147], [-8.808, 0.085, 6.147], [-6.421, 1.513, 7.633], [-10.246, -5.252, 7.633], [-12.912, -0.741, 7.686], [-5.14, -0.741, 7.686], [-11.612, -2.975, 7.723], [-7.787, 3.79, 7.723], [-4.032, 2.134, 7.926], [-11.804, 2.134, 7.926], [-10.503, -0.155, 7.974], [-2.732, -0.155, 7.974], [-9.24, -2.354, 8.036], [-5.415, 4.411, 8.036], [-3.702, 6.17, 8.348], [-7.526, -0.596, 8.348], [-1.056, 1.651, 8.372], [-8.827, 1.651, 8.372], [-2.356, 3.898, 8.396], [-6.181, -2.867, 8.396], [-11.598, -1.465, 9.756], [-3.813, -1.481, 9.761], [-10.267, -3.737, 9.812], [-6.446, 3.03, 9.814], [-5.135, 0.814, 9.79], [-12.903, 0.798, 9.787], [-9.217, -0.869, 10.205], [-5.391, 5.904, 10.174], [-4.054, 3.614, 10.134], [-7.869, -3.153, 10.152], [-2.777, 1.428, 10.106], [-10.53, 1.41, 10.14], [-12.654, -3.584, 10.454], [-8.834, 3.17, 10.462], [-13.961, -1.346, 10.539], [-6.169, -1.348, 10.504], [-11.315, -5.884, 10.542], [-7.509, 0.891, 10.533], [-5.066, 2.242, 11.908], [-8.929, -4.564, 11.865], [-3.846, 0.031, 11.858], [-11.611, 0.052, 11.921], [-10.382, -2.17, 11.903], [-6.497, 4.614, 11.96], [-1.526, 0.713, 12.25], [-9.234, 0.652, 12.357], [-4.061, 5.112, 12.252], [-7.82, -1.615, 12.242], [-2.725, 2.918, 12.21], [-10.513, 2.861, 12.248], [-6.228, 0.238, 12.592], [-14.016, 0.229, 12.668], [-11.336, -4.324, 12.529], [-7.463, 2.44, 12.542], [-12.655, -2.102, 12.71], [-4.89, -2.146, 12.659], [-9.02, 1.728, 14.523], [-5.137, 3.75, 13.812], [-12.824, -0.616, 14.58], [-7.703, -0.515, 14.36], [-3.82, 1.607, 14.155], [-11.515, -2.916, 14.758], [-6.414, -2.804, 14.601], [-2.488, -0.666, 14.073], [-10.253, -5.158, 14.751], [-10.229, -0.645, 14.705], [-6.346, 1.684, 14.959], [-14.173, -2.903, 14.836], [-9.012, -2.97, 13.915], [-5.024, -0.583, 14.734], [-12.865, -5.158, 14.713], [-11.568, 1.655, 14.727], [-7.634, 3.923, 14.931], [-15.515, -0.687, 14.675], [-10.81, 0.568, 17.091], [-6.958, 2.835, 17.231], [-14.715, -1.67, 17.132], [-9.495, -1.687, 17.01], [-5.628, 0.551, 17.185], [-13.371, -3.969, 17.141], [-8.184, -3.903, 17.008], [-4.336, -1.654, 17.172], [-12.056, -6.201, 17.075], [-8.236, 0.579, 16.91], [-4.366, 2.825, 16.874], [-12.094, -1.684, 17.003], [-6.918, -1.66, 16.897], [-3.051, 0.57, 16.774], [-10.736, -3.923, 17.081], [-9.541, 2.846, 17.013], [-5.682, 5.085, 16.755], [-13.374, 0.579, 17.002], [-8.422, 1.973, 19.398], [-4.557, 4.228, 19.398], [-12.287, -0.282, 19.398], [-7.106, -0.282, 19.398], [-3.241, 1.973, 19.398], [-10.972, -2.537, 19.398], [-5.791, -2.537, 19.398], [-1.925, -0.282, 19.398], [-9.656, -4.792, 19.398], [-9.697, -0.282, 19.398], [-5.831, 1.973, 19.398], [-13.562, -2.537, 19.398], [-8.381, -2.537, 19.398], [-4.516, -0.282, 19.398], [-12.247, -4.792, 19.398], [-11.012, 1.973, 19.398], [-7.147, 4.228, 19.398], [-14.878, -0.282, 19.398], [-9.943, 1.086, 21.614], [-6.077, 3.341, 21.614], [-13.808, -1.169, 21.614], [-8.627, -1.169, 21.614], [-4.762, 1.086, 21.614], [-12.492, -3.424, 21.614], [-7.312, -3.424, 21.614], [-3.446, -1.169, 21.614], [-11.177, -5.679, 21.614], [-7.352, 1.086, 21.614], [-3.487, 3.341, 21.614], [-11.218, -1.169, 21.614], [-6.037, -1.169, 21.614], [-2.171, 1.086, 21.614], [-9.902, -3.424, 21.614], [-8.668, 3.341, 21.614], [-4.802, 5.596, 21.614], [-12.533, 1.086, 21.614]]}, "structure_relaxed_by_DFT": {"cell_angstrom": [[-3.947, 6.765, 0.0], [-11.596, -6.765, 0.0], [0.0, 0.0, 27.114]], "elements": ["Si", "Si", "V", "V", "Si", "Si", "Si", "Si", "Si", "Si", "V", "V", "Si", "Si", "V", "V", "Si", "Si", "Si", "Si", "V", "V", "Si", "Si", "V", "V", "Si", "Si", "Si", "Si", "Si", "Si", "V", "V", "Si", "Si", "Si", "Si", "V", "V", "Si", "Si", "V", "V", "Si", "Si", "Si", "Si", "Si", "Si", "V", "V", "Si", "Si", "Si", "Si", "V", "V", "Si", "Si", "Si", "Si", "Si", "Si", "V", "V", "Si", "Si", "V", "V", "Si", "Si", "Cu", "Cu", "Cu", "Cu", "Cu", "Cu", "Cu", "Cu", "Cu", "Au", "Au", "Au", "Au", "Au", "Au", "Au", "Au", "Au", "Cu", "Cu", "Cu", "Cu", "Cu", "Cu", "Cu", "Cu", "Cu", "Au", "Au", "Au", "Au", "Au", "Au", "Au", "Au", "Au", "Cu", "Cu", "Cu", "Cu", "Cu", "Cu", "Cu", "Cu", "Cu", "Au", "Au", "Au", "Au", "Au", "Au", "Au", "Au", "Au", "Cu", "Cu", "Cu", "Cu", "Cu", "Cu", "Cu", "Cu", "Cu", "Au", "Au", "Au", "Au", "Au", "Au", "Au", "Au", "Au"], "positions_angstrom": [[-12.929, -2.202, 5.5], [-5.158, -2.202, 5.5], [-11.576, -4.466, 5.677], [-7.751, 2.3, 5.677], [-6.424, 0.088, 5.608], [-14.196, 0.088, 5.608], [-5.365, 2.958, 5.838], [-9.19, -3.808, 5.838], [-3.981, 0.429, 5.809], [-11.753, 0.429, 5.809], [-10.551, -1.728, 5.96], [-6.726, 5.037, 5.96], [-2.337, 2.41, 6.171], [-10.108, 2.41, 6.171], [-3.665, 4.673, 6.332], [-7.49, -2.092, 6.332], [-1.036, 0.085, 6.147], [-8.808, 0.085, 6.147], [-6.421, 1.513, 7.633], [-10.246, -5.252, 7.633], [-12.912, -0.741, 7.686], [-5.14, -0.741, 7.686], [-11.612, -2.975, 7.723], [-7.787, 3.79, 7.723], [-4.032, 2.134, 7.926], [-11.804, 2.134, 7.926], [-10.503, -0.155, 7.974], [-2.732, -0.155, 7.974], [-9.24, -2.354, 8.036], [-5.415, 4.411, 8.036], [-3.702, 6.17, 8.348], [-7.526, -0.596, 8.348], [-1.056, 1.651, 8.372], [-8.827, 1.651, 8.372], [-2.356, 3.898, 8.396], [-6.181, -2.867, 8.396], [-11.588, -1.472, 9.771], [-3.808, -1.484, 9.768], [-10.264, -3.746, 9.823], [-6.441, 3.032, 9.833], [-5.128, 0.81, 9.796], [-12.895, 0.791, 9.795], [-9.218, -0.884, 10.226], [-5.396, 5.881, 10.203], [-4.047, 3.61, 10.156], [-7.869, -3.145, 10.175], [-2.764, 1.419, 10.137], [-10.521, 1.411, 10.158], [-12.646, -3.593, 10.441], [-8.826, 3.17, 10.457], [-13.948, -1.353, 10.541], [-6.162, -1.342, 10.504], [-11.332, -5.894, 10.56], [-7.52, 0.888, 10.544], [-5.054, 2.242, 11.946], [-8.912, -4.56, 11.888], [-3.847, 0.026, 11.835], [-11.6, 0.048, 11.894], [-10.332, -2.192, 11.92], [-6.487, 4.611, 11.996], [-1.535, 0.673, 12.321], [-9.227, 0.619, 12.416], [-4.028, 5.101, 12.259], [-7.788, -1.619, 12.263], [-2.666, 2.916, 12.224], [-10.463, 2.851, 12.26], [-6.207, 0.253, 12.591], [-13.994, 0.247, 12.641], [-11.352, -4.325, 12.52], [-7.479, 2.456, 12.527], [-12.615, -2.069, 12.654], [-4.892, -2.101, 12.646], [-9.026, 1.744, 14.533], [-5.126, 3.771, 13.848], [-12.816, -0.604, 14.575], [-7.707, -0.478, 14.356], [-3.817, 1.632, 14.137], [-11.512, -2.899, 14.738], [-6.402, -2.783, 14.579], [-2.5, -0.661, 14.1], [-10.241, -5.15, 14.753], [-10.228, -0.632, 14.727], [-6.35, 1.696, 14.969], [-14.162, -2.886, 14.874], [-9.002, -2.964, 13.934], [-5.026, -0.558, 14.783], [-12.867, -5.144, 14.75], [-11.567, 1.676, 14.788], [-7.65, 3.936, 14.934], [-15.504, -0.665, 14.664], [-10.846, 0.549, 17.105], [-6.997, 2.825, 17.221], [-14.76, -1.68, 17.132], [-9.533, -1.704, 17.012], [-5.666, 0.532, 17.187], [-13.415, -3.989, 17.162], [-8.229, -3.914, 17.027], [-4.372, -1.666, 17.176], [-12.101, -6.222, 17.093], [-8.272, 0.567, 16.894], [-4.399, 2.812, 16.887], [-12.133, -1.696, 16.986], [-6.959, -1.675, 16.878], [-3.094, 0.558, 16.711], [-10.783, -3.938, 17.048], [-9.58, 2.836, 16.989], [-5.713, 5.078, 16.743], [-13.414, 0.567, 17.001], [-8.419, 1.978, 19.364], [-4.554, 4.233, 19.364], [-12.284, -0.277, 19.364], [-7.103, -0.277, 19.364], [-3.238, 1.978, 19.364], [-10.969, -2.532, 19.364], [-5.788, -2.532, 19.364], [-1.922, -0.277, 19.364], [-9.653, -4.787, 19.364], [-9.694, -0.277, 19.364], [-5.828, 1.978, 19.364], [-13.559, -2.532, 19.364], [-8.378, -2.532, 19.364], [-4.513, -0.277, 19.364], [-12.244, -4.787, 19.364], [-11.009, 1.978, 19.364], [-7.144, 4.233, 19.364], [-14.875, -0.277, 19.364], [-9.94, 1.091, 21.58], [-6.074, 3.346, 21.58], [-13.805, -1.164, 21.58], [-8.624, -1.164, 21.58], [-4.759, 1.091, 21.58], [-12.49, -3.419, 21.58], [-7.308, -3.419, 21.58], [-3.443, -1.164, 21.58], [-11.174, -5.674, 21.58], [-7.349, 1.091, 21.58], [-3.484, 3.346, 21.58], [-11.215, -1.164, 21.58], [-6.034, -1.164, 21.58], [-2.168, 1.091, 21.58], [-9.899, -3.419, 21.58], [-8.665, 3.346, 21.58], [-4.8, 5.601, 21.58], [-12.53, 1.091, 21.58]]}, "run_times": ["search of a film's placings with PET-MAD (144 atoms): 224 s on 16 vCPUs (AMD EPYC).", "r²SCAN+rVV10 relaxation of a slab, 5 runs (72 to 144 atoms): 84 to 948 s each on 16 vCPUs (AMD EPYC, Intel Xeon)."]}